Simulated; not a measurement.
{"formula": "NaLuS2", "space_group": "R-3m", "property": "point defect", "of": {"defect": "interstitial S"}, "method": {"name": "HSE06 supercell at one k-point, with the atoms held where r²SCAN left them after a search in PBEsol, and corrected for its size", "program": "VASP 6.6.1, with our DFT code for the band gap and the permittivities, and pydefect 0.10.1 for the correction"}, "notes": ["Charges from +2 to −2 were calculated, in a supercell of 48 atoms whose images lie 10.4 Å apart. There, at one mean-value k-point, away from Γ, VASP relaxed 17 defect structures with PBEsol, and then, with r²SCAN, the best at each charge that the defect held. A relaxation stops, often at its first step in the second functional, once it is predicted to gain under 4 meV more in the first or 8 meV in the second, and that gain is counted. One that runs out of steps may have up to 50 meV left. The size correction (after Kumagai and Oba) uses a static permittivity of 8.2 to 14.1 by axis.", "VASP then ran HSE06 on six of the defect's structures and on the perfect cell, with the atoms held. Those are the states that were stable in r²SCAN or might become so, and the hybrid hasn't tested any other charge. The valence-band top is the perfect cell's highest level, moved by r²SCAN's step from its k-point to the true top, and the gap of 3.3 eV is HSE06's by our DFT code.", "Each charge's spin was chosen at a k-point that splits degenerate levels, and in PBEsol unless another came close there, so a higher one may be the true one. Only its likeliest places were calculated, so a lower one may have been missed. Only the nearest neighbours are listed, so longer bonds may be left out.", "The remaining notes are on the crystal's structure and ground state.", "The gap in r²SCAN is typically 20 to 30% too narrow, by our tests."], "caution": "Some of these results are doubtful; see the notes after them.", "values": {"host_band_gap_eV": 3.28, "stable_charges": [2, 1, 0, -2], "transition_levels": [{"charges": "+2/+1", "above_valence_band_eV": 0.26, "below_conduction_band_eV": 3.02}, {"charges": "+1/0", "above_valence_band_eV": 0.39, "below_conduction_band_eV": 2.89}, {"charges": "0/-2", "above_valence_band_eV": 3.16, "below_conduction_band_eV": 0.12}]}, "structure": {"cell": {"a": 3.886, "c": 19.825}, "sites": [["Na", "3a", 0, 0, 0], ["Lu", "3b", 0, 0, 0.5], ["S", "6c", 0, 0, 0.2414]], "relaxed_in": "r²SCAN", "starting_structure": "a measured one from the Crystallography Open Database"}, "ground_state": {"method": "r²SCAN", "program": "our DFT code", "energy_above_hull_meV_per_atom": 0, "magnetic_order": "none"}, "notes_on_the_results": {"notes": ["As the Fermi level rises through the gap, the defect's charge goes from +2 to +1, then 0, then −2. (+2/+1) lies 0.26 eV above the valence-band top and 3.02 eV below the conduction-band bottom. (+1/0) lies 0.39 eV above the valence-band top and 2.89 eV below the conduction-band bottom. (0/−2) lies 3.16 eV above the valence-band top and 0.12 eV below the conduction-band bottom. It takes more than one electron at once (negative U), and there the charge −1 lies 0.61 eV higher.", "Counting from the valence-band top, the study from r²SCAN's energies, in the same gap, has (+2/+1) at 0.15 eV; (+1/0) at 0.50 eV; (0/−2) at 3.11 eV.", "At a charge of −2, it has 1 Na at 2.40 Å, 3 Lu at 2.55 Å and 3 S at 2.76 Å, and one Na atom has moved 0.7 Å away from it. At a charge of 0, it has 1 S at 2.08 Å and 1 Na at 2.53 Å, and one S atom has moved 1.1 Å away from it. At a charge of +1, with one unpaired electron and 68% of the atoms' spin on two S, it has 1 S at 2.03 Å, and one S atom has moved 1.0 Å away from it. At a charge of +2, it has 2 S at 2.14 Å and 1 Na at 2.54 Å, and one Na atom has moved 0.9 Å away from it.", "That near the valence-band top, and at so high a charge, (+2/+1) may not lie in the gap at all, given the error of the correction for the cell's size. That near the conduction-band bottom, and at so high a charge, (0/−2) may not lie in the gap at all, given the error of the correction for the cell's size.", "The charge +1 is stable by only 0.07 eV, which is within this method's error, so it may not be stable at all. HSE06 often makes so wide a gap too narrow, by a few tenths of an eV or, in the widest, by over 2 eV, so levels may lie further from one edge or both than is given, and one just inside the true gap may be missed."], "on_the_method": {"known_error": "This sort of defect wasn't checked systematically, but donors' levels deeper than 0.1 eV were 0.3 eV from measured ones on average, and anion vacancies' 0.5 eV."}}, "run_times": {"this_property": ["Our DFT code, r²SCAN single point (4 atoms, 108 k-points): 4 s on 4 vCPUs (Intel Xeon).", "Our DFT code, HSE06 single point (4 atoms, 108 k-points): 8 s on 16 vCPUs (AMD EPYC).", "Our DFT code, r²SCAN single point with band energies (4 atoms, 256 k-points, bands at 4 k-points): 8 s on 4 vCPUs (Intel Xeon).", "Our DFT code, r²SCAN DFPT Γ-point phonons, permittivity and Born charges with their ground state (4 atoms, 108 k-points, further k-points of its own for the field's response): 42 s on 4 vCPUs (Intel Xeon).", "pydefect, finite-size charge corrections, 30 runs: 2 to 4 s each on 4 vCPUs, summing to 84 s.", "Its runs, timed or not, include those on the perfect crystal, and the semilocal search for the defect's structures."]}}